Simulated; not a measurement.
{"formula": "La2Au2SnGe", "space_group": "P3m1", "property": "electric field gradients and quadrupole couplings", "method": {"name": "r²SCAN", "program": "dft", "known_error": "These runs use's own PAW data, which differ from the ground state's."}, "notes": ["The gradients are for atoms at rest. Vzz is the tensor's principal value of largest size. A coupling is the size of eQVzz/h, for the isotope's tabulated quadrupole moment Q (Stone, IAEA, INDC(NDS)-0833, 2021). A site's number counts its element's sites in the structure's order.", "Spin–orbit coupling is left out, which can move the gradients at and beside Au and Sn. In our tests it moved some heavy elements' by next to nothing, and Bi's in Bi₂Se₃ by over half."], "caution": "Some of these results are doubtful; see the notes after them.", "values": {"sites": {"La1": {"Vzz_1e21_V_per_m2": 0.52, "asymmetry": 0.0, "isotope": "139La", "quadrupole_coupling_size_MHz": 2.59, "highest_NQR_line_MHz": 0.556}, "La2": {"Vzz_1e21_V_per_m2": 0.5, "asymmetry": 0.0, "isotope": "139La", "quadrupole_coupling_size_MHz": 2.47, "highest_NQR_line_MHz": 0.528}, "Au1": {"Vzz_1e21_V_per_m2": 31.9, "asymmetry": 0.0, "Vzz_axis": "along c", "isotope": "197Au", "quadrupole_coupling_size_MHz": 422, "highest_NQR_line_MHz": 211}, "Au2": {"Vzz_1e21_V_per_m2": 38.0, "asymmetry": 0.0, "Vzz_axis": "along c", "isotope": "197Au", "quadrupole_coupling_size_MHz": 503, "highest_NQR_line_MHz": 251}, "Sn": {"Vzz_1e21_V_per_m2": -1.17, "asymmetry": 0.0}, "Ge": {"Vzz_1e21_V_per_m2": -4.36, "asymmetry": 0.0, "isotope": "73Ge", "quadrupole_coupling_size_MHz": 20.7, "highest_NQR_line_MHz": 3.45}}}, "structure": {"cell": {"a": 4.627, "c": 8.184}, "sites": [["La", "1a", 0, 0, 0], ["La", "1a", 0, 0, 0.4834], ["Au", "1b", "1/3", "2/3", 0.224], ["Au", "1c", "2/3", "1/3", 0.713], ["Sn", "1b", "1/3", "2/3", 0.7649], ["Ge", "1c", "2/3", "1/3", 0.2677]], "relaxed_in": "r²SCAN", "starting_structure": "a calculated one from the Open Quantum Materials Database"}, "ground_state": {"method": "r²SCAN", "program": "dft", "energy_above_hull_meV_per_atom": 22, "magnetic_order": "none"}, "notes_on_the_results": {"notes": ["By Löwdin's projections in the DFT code, Au1's d orbitals hold 9.57 electrons, and dxy + dx²−y² − (dxz + dyz)/2 − dz² is −0.07, with z along the axis of Vzz; Au2's d orbitals hold 9.61 electrons, and dxy + dx²−y² − (dxz + dyz)/2 − dz² is −0.06, with z along the axis of Vzz. These counts move charge from anions to cations, so they compare only between sites with like neighbours, and to about 0.03 electron. A positive imbalance makes Vzz more positive, but uneven p orbitals, which aren't counted, often outweigh it.", "The gradient at Au1 and Au2 is less sure than the known error says. Those of linear gold(I) were 11 to 38% too small, and those of square-planar gold(III) up to 1.9 mm/s off, most of all where the measured one is near zero.", "At La1, La2, Sn and Ge, a coarser mesh of k-points may change the gradient by up to a quarter, or by 0.04 × 10²¹ V/m² where it is small."]}, "run_times": {"this_property": ["r²SCAN single point with electric field gradients (6 atoms, 3,000 k-points): 1.8 min on 4 vCPUs (Intel Xeon).", "r²SCAN single point with electric field gradients on a coarser k-mesh as a check (6 atoms, 1,536 k-points): 2.5 min on 4 vCPUs (Intel Xeon).", "r²SCAN single point (6 atoms, 648 k-points): 22 s on 4 vCPUs (AMD EPYC).", "Together these used 19 vCPU-minutes."]}}